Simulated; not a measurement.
{"formula": "ScRuSbO6", "space_group": "P4_2nm", "property": "relaxed structure and formation energy", "method": {"name": "r²SCAN", "program": "dft", "known_error": "On oxides and halides in our tests, it missed measured formation enthalpies by 0.07 eV per atom and volumes by 1% on average. Its competing phases and elements may have used one too. Put on one zero, their energies agreed within 0.13 meV per atom in nine of ten, but about one magnetic run in fifty ended in another state."}, "notes": ["A learned potential took the relaxation's first steps, and DFT finished it. No distortion of lower symmetry was looked for, except any that an order of spins or orbitals brings, so the crystal may be unstable against one.", "The values with spin–orbit coupling rest on a further run, with no atom moved and the spins started along c. All the others leave it out.", "The hull is built from a list of measured and predicted phases of these elements, in the same method. Most of those were relaxed by a learned potential and then loosely by DFT, which in a few left the potential's cell as it was.", "In our tests the cohesive energies of 22 transition metals missed by 0.4 eV per atom on average, and a compound carries its elements' errors in proportion.", "A label such as O1 counts that element's sites, in the structure's order.", "Our list of phases has no other structure of this formula, so none was compared.", "Its gap is called direct or indirect in the zone of the magnetic cell, which is twice as large as the crystal's primitive cell and folds its bands.", "The magnetic orders were compared without spin–orbit coupling, which is strong on Ru, and can change which is lowest.", "r²SCAN can choose the wrong magnetic order, or give one to a crystal that really has none."], "caution": "Some of these results are doubtful; see the notes after them.", "structure": {"cell": {"a": 4.679, "c": 9.415}, "sites": [["Sc", "2a", 0, 0, 0], ["Ru", "2a", 0, 0, 0.3304], ["Sb", "2a", 0, 0, 0.664], ["O", "4c", 0.1866, 0.1866, 0.4956], ["O", "4c", 0.2004, 0.2004, 0.1661], ["O", "4c", 0.2017, 0.2017, 0.8235]], "relaxed_in": "r²SCAN", "before_relaxation": {"source": "a calculated one from the Alexandria database", "space_group": "P4_2nm", "cell": {"a": 4.741, "c": 9.507}, "sites": [["Sc", "2a", 0, 0, 0], ["Ru", "2a", 0, 0, 0.3298], ["Sb", "2a", 0, 0, 0.6637], ["O", "4c", 0.1869, 0.1869, 0.4938], ["O", "4c", 0.1991, 0.1991, 0.1654], ["O", "4c", 0.2014, 0.2014, 0.8244]]}}, "values": {"formation_energy_eV_per_atom": -2.063, "energy_above_hull_meV_per_atom": 39, "cohesive_energy_eV_per_atom": 5.39, "band_gap_eV": 0.94, "gap_is_direct": false, "least_direct_gap_eV": 0.95, "density_g_per_cm3": 5.86, "volume_Å3_per_atom": 11.45, "magnetic_order": "antiferromagnetic", "kind_of_order_is_decided_in_this_method": true, "net_moment_μB_per_formula_unit": 0.0, "formation_energy_with_spin_orbit_eV_per_atom": -2.059, "band_gap_with_spin_orbit_eV": 0.93, "dimensions_of_bonding": 3, "is_polar": true, "nearest_neighbours_Å": {"Ru–O": 1.97, "Sb–O": 1.98, "Sc–O": 2.05}, "neighbours": {"Sc": "6 O (2 at 2.05, 2 at 2.07 and 2 at 2.13 Å) [ScO₆ octahedron, angles 78 to 101°]", "Ru": "6 O (2 at 1.97, 2 at 1.99 and 2 at 2.04 Å) [RuO₆ octahedron, angles 77 to 101°]", "Sb": "6 O (2 at 1.98 and 4 at 2.01 Å) [SbO₆ octahedron, angles 76 to 100°]", "O1": "1 Ru at 1.99 Å, 1 Sb at 2.01 Å and 1 Sc at 2.07 Å", "O2": "1 Sb at 1.98 Å, 1 Ru at 2.04 Å and 1 Sc at 2.05 Å", "O3": "1 Ru at 1.97 Å, 1 Sb at 2.01 Å and 1 Sc at 2.13 Å"}, "shortest_distances_of_other_pairs_Å": {"Sc–Ru": 3.11, "Ru–Sb": 3.14, "Sc–Sb": 3.16}, "lowest_mixture_of_other_formulas": [{"formula": "ScSbO4", "space_group": "P2_1/c", "share_of_atoms": 0.667, "formation_energy_eV_per_atom": -2.556, "structure_is_from": "OQMD"}, {"formula": "RuO2", "space_group": "P4_2/mnm", "share_of_atoms": 0.333, "formation_energy_eV_per_atom": -1.193, "structure_is_from": "the Materials Project"}], "energy_above_that_mixture_meV_per_atom": 39}, "notes_on_the_results": {"notes": ["Through its 6 O, Sc shares edges with 1 Ru and 1 Sb, and corners with 4 Ru and 4 Sb. Through its 6 O, Ru shares edges with 1 Sc and 1 Sb, and corners with 4 Sc and 4 Sb. Through its 6 O, Sb shares edges with 1 Sc and 1 Ru, and corners with 4 Sc and 4 Ru.", "The formation energy is relative to hcp Sc (ferromagnetic in r²SCAN, unlike the real metal; the moments lower that metal by about 40 meV per Sc atom), hcp Ru, rhombohedral Sb and O₂ molecules.", "Without a U, the gap in r²SCAN of a compound with moments on an open d shell can be several times too narrow."]}, "run_times": {"relaxation_and_ground_state": ["The learned potential PET-MAD, first guess at the structure, which DFT may not use (18 atoms): 13 s on 4 vCPUs (AMD EPYC).", "r²SCAN single point, 8 runs (18 atoms): from 16 s (100 k-points, light settings) to 54 s (200 k-points, spin-polarised) on 4 vCPUs (AMD EPYC), summing to 3.6 min.", "r²SCAN single point, 8 runs (spin-polarised): from 20 s (36 atoms, 75 k-points, light settings) to 54 s (36 atoms, 100 k-points) on 16 vCPUs, summing to 4.0 min.", "r²SCAN relaxation (18 atoms, 100 k-points, spin-polarised, 7 steps): 22 s on 16 vCPUs (AMD EPYC).", "r²SCAN single point with band energies, 3 runs (36 atoms, spin-polarised): from 34 s (32 k-points, bands at 12 k-points) to 71 s (100 k-points, bands at 36 k-points) on 16 vCPUs (AMD EPYC), summing to 2.7 min.", "r²SCAN+SOC single point with band energies (36 atoms, 32 k-points, bands at 12 k-points): 4.1 min on 16 vCPUs (AMD EPYC).", "Together these used 3.2 vCPU-hours."]}}